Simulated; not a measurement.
{"material": "GaN with Nd on 33.3% of the cation sites, stress-free", "wanted": "its permittivity, stiffness and piezoelectric constants", "series": ["GaN with 16 X on cation sites, in a cell of 48 formula units, stress-free: the element X changes", "GaN with n Nd on cation sites, in a cell of 48 formula units, stress-free: the number n changes"], "method": "Plane-wave PAW DFT in our DFT code, at 0 K, in a neutral periodic cell of 48 formula units, Ga32Nd16N48, with a smooth cutoff centred at 570 eV (510 in HSE06). Structures were searched with the learned potential PET-MAD, and relaxed on the forces of r²SCAN+rVV10. The cations are in one fixed quasi-random arrangement. The cell's a and c are relaxed, and it keeps its hexagonal shape. The 4f shell of Nd is held in the core. Values in r²SCAN, PBEsol, LDA and HSE06 are each relaxed again in that functional, on its own lattice. Gaps are between the last filled and the first empty level on four k-points that include Γ, after a search for lower electronic states. Optical permittivities and Born charges are by perturbation theory, on k-points that our DFT code refines. The ions' harmonic response, the stiffness and the Berry phases are by finite differences on a shifted 2×2×2 k-mesh, and in HSE06 on those four points.", "definitions": "Permittivities are relative and at fixed strain, stiffnesses are at fixed field, and piezoelectric constants are the proper ones. All are those of one domain, with no part from moving walls, hopping defects or a change of phase. Axis 3 is c, from a cation to the anion that it bonds along c, and the tensors are averaged about it. d33f = e33/C33 and e31f = e31 − e33·C13/C33 are a clamped film's, kt² = e33²/(e33² + ε₀·ε33·C33), and the sound speed is the longitudinal one at open circuit. The effective polar frequency is that at which one vibration with all the Born charges' strength would give the ions' part of the permittivity. The shifts are means along axis 3, for a field or a strain along it, and linearity is tested only there. Coordinations are Hoppe's effective ones.", "known_errors": ["Mean errors of r²SCAN+rVV10 against measurements at room temperature, with marks that were set beforehand: undoped wurtzites' stiffness, 5% on 15 values (mark 10%); undoped wurtzites' piezoelectric constants, 17% on 6 values (mark 20%); undoped wurtzites' static permittivity, 8% on 5 values (mark 15%); d33 in wurtzite alloys other than AlScN, 57% on 4 values (mark 30%), which misses; their gain in d33, 37% on 6 changes with doping (mark 50%); wurtzites' optical permittivity, 12% on 11 values (mark 10%) and 37% on 5 changes with doping (mark 50%), which misses.", "For GaN alone, the sizes were off by these amounts: static permittivity +0 to +1% (2 values); stiffness −2 to +5% (5 values); optical permittivity +1% (1 value).", "Most alloys' measured values are films' or resonators', and laboratories differ by up to about half, so that error may not all be the method's. Strained films, GaN's piezoelectric constants and hosts other than AlN, GaN and ZnO weren't checked against measurements.", "Against denser k-meshes, in three alloys, the semilocal permittivities, stiffnesses and e33 moved by 0.2% at most, and the shears' e by under 2%.", "In 8 polar cells VASP, along our DFT code's patterns of shifts, differed on average by 12.6% in the ions' part of ε33, 1.2% in e33 and 0.3% in C33.", "In 12 nitride alloys, the standard deviation between two or three quasi-random arrangements was 0 to 8% in e33, 1 to 12% in d33f and 0 to 5% in ε33."], "phases": {"wurtzite": {"static_permittivity_33": {"r²SCAN+rVV10": 16.5, "r²SCAN": 16.76, "PBEsol": 17.46, "LDA": 16.75, "HSE06": 16.32}, "static_permittivity_11": {"r²SCAN+rVV10": 13.71, "r²SCAN": 13.69, "PBEsol": 14.16, "LDA": 13.89, "HSE06": 12.83}, "optical_permittivity_33": {"r²SCAN+rVV10": 6.62, "r²SCAN": 6.58, "PBEsol": 7.28, "LDA": 7.16, "HSE06": 6.07}, "optical_permittivity_11": {"r²SCAN+rVV10": 6.65, "r²SCAN": 6.61, "PBEsol": 7.29, "LDA": 7.2, "HSE06": 6.07}, "e33_C_per_m2": {"r²SCAN+rVV10": 1.23, "r²SCAN": 1.17, "PBEsol": 1.36, "LDA": 1.39, "HSE06": 1.28}, "e31_C_per_m2": {"r²SCAN+rVV10": -0.8, "r²SCAN": -0.74, "PBEsol": -0.8, "LDA": -0.86, "HSE06": -0.75}, "e15_C_per_m2": {"r²SCAN+rVV10": -0.5, "r²SCAN": -0.45, "PBEsol": -0.45, "LDA": -0.5, "HSE06": -0.43}, "d33_pm_per_V": {"r²SCAN+rVV10": 12.2, "r²SCAN": 11.3, "PBEsol": 14.4, "LDA": 14.3, "HSE06": 11.9}, "d31_pm_per_V": {"r²SCAN+rVV10": -6.9, "r²SCAN": -6.3, "PBEsol": -7.8, "LDA": -8.0, "HSE06": -6.4}, "d15_pm_per_V": {"r²SCAN+rVV10": -11.2, "r²SCAN": -9.6, "PBEsol": -10.1, "LDA": -11.0, "HSE06": -8.6}, "d33f_pm_per_V": {"r²SCAN+rVV10": 5.48, "r²SCAN": 5.28, "PBEsol": 6.47, "LDA": 6.18, "HSE06": 5.74}, "e31f_C_per_m2": {"r²SCAN+rVV10": -1.41, "r²SCAN": -1.3, "PBEsol": -1.49, "LDA": -1.57, "HSE06": -1.37}, "thickness_coupling_kt2_percent": {"r²SCAN+rVV10": 4.4, "r²SCAN": 4.0, "PBEsol": 5.4, "LDA": 5.5, "HSE06": 4.8}, "C33_GPa": {"r²SCAN+rVV10": 225, "r²SCAN": 222, "PBEsol": 210, "LDA": 225, "HSE06": 223}, "C11_GPa": {"r²SCAN+rVV10": 199, "r²SCAN": 200, "PBEsol": 192, "LDA": 202, "HSE06": 206}, "C12_GPa": {"r²SCAN+rVV10": 112, "r²SCAN": 109, "PBEsol": 106, "LDA": 113, "HSE06": 109}, "C13_GPa": {"r²SCAN+rVV10": 110, "r²SCAN": 106, "PBEsol": 107, "LDA": 115, "HSE06": 107}, "C44_GPa": {"r²SCAN+rVV10": 45, "r²SCAN": 47, "PBEsol": 45, "LDA": 46, "HSE06": 50}, "sound_speed_along_c_km_per_s": {"r²SCAN+rVV10": 6.0, "r²SCAN": 5.98, "PBEsol": 5.83, "LDA": 5.95, "HSE06": 6.02}, "gap_eV": {"r²SCAN+rVV10": 1.78, "r²SCAN": 1.79, "PBEsol": 1.38, "LDA": 1.51, "HSE06": 2.55}, "lattice_constants_A": {"r²SCAN+rVV10": [3.422, 5.446], "r²SCAN": [3.433, 5.459], "PBEsol": [3.425, 5.429], "LDA": [3.391, 5.386], "HSE06": [3.437, 5.442]}, "what_explains_them_in_r²SCAN+rVV10": {"c_over_a": 1.592, "mean_u": 0.3838, "least_and_most_buckling_of_a_column_A": [0.29, 0.84], "volume_per_cation_site_A3": 27.61, "density_g_per_cm3": 6.529, "by_element": {"Ga": {"coordination": 3.9, "bond_A": 1.978, "bader_charge_e": 1.6, "born_charge_11_33_e": [2.74, 2.82], "shift_against_N_pm_per_MV_per_cm": 0.36, "shift_against_N_pm_per_percent_of_strain": 0.63}, "Nd": {"coordination": 4.0, "bond_A": 2.322, "bader_charge_e": 1.86, "born_charge_11_33_e": [3.49, 3.65], "shift_against_N_pm_per_MV_per_cm": 0.67, "shift_against_N_pm_per_percent_of_strain": 2.23}, "N": {"coordination": 3.3, "bond_A": 2.023, "bader_charge_e": -1.69, "born_charge_11_33_e": [-2.99, -3.1]}}, "largest_shear_stress_that_the_held_shape_leaves_GPa": 0.9, "effective_polar_frequency_11_33_per_cm": [433, 379], "ions'_part_of_the_permittivity_33": {"linear": 9.88, "between fields of ±1 MV/cm": 9.9}, "with_the_ions_clamped": {"e33_C_per_m2": -0.96, "C33_GPa": 323}, "ions'_part_of_e33_C_per_m2": {"linear": 2.19, "between strains of ±0.5%": 2.19}}}}, "changes": {"from": "GaN, stress-free", "the wurtzite phase's static permittivity along c": {"r²SCAN+rVV10": 5.96, "r²SCAN": 6.13, "PBEsol": 6.27, "LDA": 6.05, "HSE06": 6.04, "methods_agree_on_the_sign": "yes"}, "the wurtzite phase's e33, in C/m²": {"r²SCAN+rVV10": 0.44, "r²SCAN": 0.44, "PBEsol": 0.61, "LDA": 0.58, "HSE06": 0.51, "methods_agree_on_the_sign": "yes"}, "the wurtzite phase's d33 with its plane clamped, in pm/V": {"r²SCAN+rVV10": 3.52, "r²SCAN": 3.46, "PBEsol": 4.51, "LDA": 4.2, "HSE06": 3.82, "methods_agree_on_the_sign": "yes"}, "the wurtzite phase's thickness coupling kt², in %": {"r²SCAN+rVV10": 2.8, "r²SCAN": 2.6, "PBEsol": 3.9, "LDA": 3.8, "HSE06": 3.2, "methods_agree_on_the_sign": "yes"}, "the wurtzite phase's C33, in GPa": {"r²SCAN+rVV10": -179, "r²SCAN": -177, "PBEsol": -172, "LDA": -184, "HSE06": -178, "methods_agree_on_the_sign": "yes"}}, "r²SCAN+rVV10_structure_of_the_wurtzite_phase": {"cell_A": [[10.265, 0.0, 0.0], [0.0, 11.853, 0.0], [0.0, 0.0, 10.892]], "fractional_positions": {"Ga": "0.9988 0.0194 0.9926; 0.1687 0.2406 0.9979; 0.9976 0.1549 0.2432; 0.9934 0.0151 0.5018; 0.1425 0.2589 0.5006; 0.9900 0.1724 0.7473; 0.1598 0.4121 0.7513; 0.9926 0.6746 0.2696; 0.1564 0.9314 0.2650; 0.9853 0.4958 0.5179; 0.9877 0.6705 0.7455; 0.1543 0.9201 0.7525; 0.3325 0.1694 0.2648; 0.5105 0.4040 0.2603; 0.5200 0.2493 0.4887; 0.3325 0.4947 0.0132; 0.4978 0.7427 0.9929; 0.5246 0.9221 0.2603; 0.5208 0.7497 0.5059; 0.5124 0.9061 0.7397; 0.8286 0.2443 0.9849; 0.6780 0.1556 0.2642; 0.6852 0.9935 0.5002; 0.8335 0.2481 0.5065; 0.6762 0.1591 0.7336; 0.8292 0.4118 0.7423; 0.6473 0.4984 0.9931; 0.8476 0.9220 0.2620; 0.6840 0.5024 0.5084; 0.8299 0.7509 0.5118; 0.6744 0.6686 0.7403; 0.8438 0.9256 0.7398", "Nd": "0.1523 0.4035 0.2375; 0.9840 0.4884 0.9744; 0.1288 0.7629 0.0177; 0.1536 0.7617 0.4955; 0.3373 0.9900 0.0145; 0.5104 0.2590 0.0190; 0.3530 0.0078 0.4813; 0.3216 0.1595 0.7368; 0.5158 0.4097 0.7435; 0.3495 0.6763 0.2366; 0.3344 0.4866 0.4874; 0.3373 0.6730 0.7626; 0.6722 0.0026 0.9969; 0.8264 0.4052 0.2563; 0.8060 0.7601 0.9873; 0.6810 0.6694 0.2545", "N": "0.0013 0.0006 0.1830; 0.1667 0.2141 0.1785; 0.9892 0.1718 0.4313; 0.1280 0.4143 0.4463; 0.0007 0.0124 0.6837; 0.1332 0.2609 0.6810; 0.9992 0.1789 0.9321; 0.1860 0.4009 0.9462; 0.9848 0.5315 0.1835; 0.1524 0.7662 0.2410; 0.9694 0.6514 0.4495; 0.1465 0.9491 0.4378; 0.9953 0.4997 0.7070; 0.1422 0.7594 0.7147; 0.9751 0.6667 0.9190; 0.1470 0.9401 0.9299; 0.3451 0.0010 0.2386; 0.5089 0.2371 0.2316; 0.3255 0.2085 0.4438; 0.5412 0.4087 0.4404; 0.3327 0.9655 0.6959; 0.5197 0.2257 0.6657; 0.3292 0.1695 0.9460; 0.4847 0.4336 0.9469; 0.3512 0.4767 0.2046; 0.5247 0.7837 0.1648; 0.3571 0.6806 0.4560; 0.5429 0.9010 0.4358; 0.3141 0.4877 0.6964; 0.5283 0.7532 0.6805; 0.3258 0.6616 0.9902; 0.5080 0.8884 0.9151; 0.6830 0.0010 0.2139; 0.8340 0.2230 0.1704; 0.6801 0.1589 0.4439; 0.8334 0.4103 0.4687; 0.6757 0.9964 0.6844; 0.8320 0.2485 0.6862; 0.6774 0.1735 0.9107; 0.7891 0.4000 0.9245; 0.6462 0.4871 0.1725; 0.8611 0.7708 0.1967; 0.6764 0.6632 0.4619; 0.8463 0.9156 0.4472; 0.6943 0.5142 0.6836; 0.8337 0.7591 0.6942; 0.6336 0.6480 0.9199; 0.8580 0.9373 0.9171"}}, "run_times": ["one phase's search with PET-MAD, and its r²SCAN+rVV10 relaxations in our DFT code, 2 runs (96 atoms): 293 to 334 s each on 8 vCPUs (AMD EPYC).", "r²SCAN+rVV10 relaxations and responses to fields and strains, for 1 phase, in our DFT code (96 atoms): 6,230 s on 16 vCPUs (AMD EPYC).", "the phases relaxed again in r²SCAN, in our DFT code, with steps from PET-MAD (96 atoms): 233 s on 8 vCPUs (Intel Xeon).", "r²SCAN relaxations and responses to fields and strains, for 1 phase, in our DFT code (96 atoms): 6,149 s on 16 vCPUs (Intel Xeon).", "the phases relaxed again in PBEsol, in our DFT code, with steps from PET-MAD (96 atoms): 286 s on 8 vCPUs (Intel Xeon).", "PBEsol relaxations and responses to fields and strains, for 1 phase, in our DFT code (96 atoms): 11,615 s on 16 vCPUs (Intel Xeon).", "the phases relaxed again in LDA, in our DFT code, with steps from PET-MAD (96 atoms): 126 s on 8 vCPUs (Intel Xeon).", "LDA relaxations and responses to fields and strains, for 1 phase, in our DFT code (96 atoms): 6,286 s on 16 vCPUs (Intel Xeon).", "HSE06 relaxations and responses to fields and strains, for 1 phase, in our DFT code (96 atoms): 303 s on one H100."]}